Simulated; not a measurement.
{"title": "Dissociative adsorption, on bare Ti(0001): Ti(NMe₂)₄ dissociates at its bond to NMe₂", "sort": "dissociative adsorption", "process": "Steps of this sort occur in chemical vapour and atomic layer deposition. These molecules and this surface are one of many combinations that were calculated for comparison, and need not be a working process.", "equation": "Ti(NMe₂)₄ → Ti(NMe₂)₃* + NMe₂*", "notation": "A star marks what is bound to the surface. NMe₂ is dimethylamido.", "surface": "bare Ti(0001)", "molecules": ["Ti(NMe₂)₄, tetrakis(dimethylamido)titanium (TDMAT)"], "series": [{"series": "on several surfaces: Ti(NMe₂)₄ dissociates at its bond to NMe₂", "what_changes": "the surface", "here": "bare Ti(0001)"}, {"series": "on bare Ti(0001): TiL₄ dissociates at its bond to L", "what_changes": "the ligand L", "here": "NMe₂"}], "method": {"slab": "The slab was cut from the bulk crystal, with 4 atomic layers. The lowest 2 are held at the bulk's places. The cell has r²SCAN+rVV10's own lattice constants. For this record DFT relaxed all but the 32 held atoms of the slab's 64 (Ti₆₄), in a periodic cell of 11.71 by 11.71 Å at 120° (1.19 nm²) that is 25 Å high.", "dft": "Plane-wave PAW DFT in our DFT code, with a cutoff of 510 eV (around which the plane waves fade out), a 3×3 mesh of k-points centred on Γ, Gaussian smearing of 0.2 eV and a dipole correction. Each gas is one molecule in a box, at the same cutoff. Structures were converged on r²SCAN+rVV10's own forces, to 0.03 eV/Å unless a doubt says otherwise, by our optimiser, in which a learned potential only chooses the next point. Each energy is then a single point with a search for lower electronic states, magnetic ones included. That search keeps the metal's magnetic order.", "search": "Paths were searched with the potential PET-MAD (PET-MAD-S 1.6, learned from r²SCAN without spin), with D3(BJ) added. From 6 choices of reacting atoms it relaxed 224 poses with the bonds half made, tried to climb from 33 of them to saddles, and drove the bonds from 20 other starts, and found 17 paths, repeats included. The choices were of these sorts: over one Ti atom; with the molecule's Ti brought to a Ti atom bonded to nine Ti, and its N to a Ti atom bonded to nine Ti; with only the ligand brought to a Ti atom bonded to nine Ti. A second learned potential made 192 further searches for saddles and relaxed 200 poses of the adsorbed gas. The path that is given began as the second potential's proposal. 4 of the lowest paths were then tried in DFT. The record gives one that runs downhill from the gas if there is one, and otherwise the lowest, preferring those without side reactions. Each saddle has a negative curvature in DFT, and was followed down on both sides. A lower path, or another reaction altogether, may exist. Any barrier between the gas and the path's start wasn't searched for in DFT.", "zero_point_terms": "They are harmonic, from the vibrations of 14 atoms at and around the reacting bonds, with all the others held. Each is for r²SCAN+rVV10's own states, and needn't suit a method whose value is between others. None is given for a value whose free molecule isn't wholly among those atoms.", "warnings": "The optimiser's points go through the program's interface for dynamics, which can warn of a trajectory's energy whenever the search jumps to an unrelated structure. A real change of electronic state at a given structure shows against its single point, and is then listed as a doubt."}, "known_errors": ["This sort of step missed our check against measurements. Against 10 barriers from the gas to the dissociation of H₂, CH₄ and NH₃ on elemental metals, derived from experiments, r²SCAN+rVV10 was off by 0.34 eV on average (55% of their mean size), and too low in 9. Of 24 differences over 0.3 eV between those cases, r²SCAN+rVV10 had the right sign in 24, and was off by 0.26 eV (35%) on average. Most of the references are for a rigid face, where ours relaxes. That of H₂ on Ru is on the way in from the gas, where ours is a later saddle. No precursor was checked.", "In 97 random steps of this kind, searched with one potential, a second search with twice the tries found a path more than 0.1 eV lower, or one with no barrier, in 16, where barriers averaged 0.9 eV. Three slower ones hadn't ended, and neither search can find a mechanism that wasn't among its routes.", "On our structures, mostly of non-metals, VASP's single points repeated 133 of r²SCAN+rVV10's barriers to 0.008 eV on average (1% of their mean size), and 159 reaction energies to 0.012 eV (1%). A finer k-mesh moved such values by under 0.01 eV on average (under 1%), and by 0.17 eV at most.", "Energies are electronic ones, extrapolated to no smearing, with no zero-point, thermal or entropy terms and no spin–orbit coupling. They hold for this slab and coverage, and the slab's size wasn't varied for this case."], "doubts": ["Some of these results are doubtful; see the notes after them."], "reacting_bonds": {"site_and_mechanism": "over one Ti atom", "bonds_to_break": ["Ti65–N76"], "pairs_that_the_search_drew_together": ["Ti65–Ti57", "N76–Ti57"]}, "outcome": "One saddle was found on the path.", "values": [{"quantity": "barrier, for a later part of the step", "definition": "The energy of the saddle less that of the path's start.", "eV": {"r²SCAN+rVV10": 0.05, "rev-vdW-DF2": 0.01, "RPBE": -0.05}, "agreement": "The slab's 2 methods with dispersion span 0.04 eV. RPBE, without dispersion, has the opposite sign to r²SCAN+rVV10.", "zero_point_term_to_add_eV": {"r²SCAN+rVV10": 0.0}}, {"quantity": "saddle's energy from the gas, for a later part of the step", "definition": "The energy of the saddle less that of the reactants apart. It's negative where the saddle lies below the gas's level.", "eV": {"r²SCAN+rVV10": -2.51, "rev-vdW-DF2": -2.75, "RPBE": 0.15}}, {"quantity": "reverse barrier, for a part of the step", "definition": "The energy of the saddle less that of the path's end.", "eV": {"r²SCAN+rVV10": 0.07, "rev-vdW-DF2": -0.01, "RPBE": 0.15}, "zero_point_term_to_add_eV": {"r²SCAN+rVV10": -0.01}}, {"quantity": "largest rise", "definition": "Each method's own largest rise from one state to a later one, between the reactants and the products, among the states that it calculated. In r²SCAN+rVV10 it's from the path's start to the saddle.", "eV": {"r²SCAN+rVV10": 0.05, "rev-vdW-DF2": 0.02, "RPBE": 0.2}, "agreement": "The slab's 2 methods with dispersion span 0.03 eV.", "zero_point_term_to_add_eV": {"r²SCAN+rVV10": 0.0}}, {"quantity": "reaction energy", "definition": "The energy of the path's end less that of the reactants apart. It's negative where the step releases energy. The product is the minimum in which this path ends, and may not be the lowest.", "eV": {"r²SCAN+rVV10": -2.58, "rev-vdW-DF2": -2.74, "RPBE": 0.0}}, {"quantity": "reaction energy to the lowest product found", "definition": "The same equation's energy, to the lowest product of a separate search over sites and conformers, which a learned potential proposed and DFT relaxed. No path to that product was calculated. This case's series take this value. Its route or site, before it relaxed: over one Ti atom. In it Ti65 is bonded to N67, N85, N94, Ti62, C86, Ti58 and Ti57; N76 is bonded to C75, C77, Ti60, Ti56 and Ti57. It's the lower of the two in r²SCAN+rVV10, but in RPBE the product of the plain reaction energy lies lower.", "eV": {"r²SCAN+rVV10": -2.9, "rev-vdW-DF2": -3.09, "RPBE": 0.05}}], "notes": ["In the potential, 8 of the 17 paths that were found reached the product with no saddle.", "No rate is given, since the barrier or the vibrations that were calculated don't support one.", "rev-vdW-DF2's values are less sure, since the program warned of the surface before the step, the path's start, the saddle and the path's end (unconfirmed state, density in vacuum).", "In rev-vdW-DF2 the atoms' moments differ much from r²SCAN+rVV10's in the surface before the step, the path's start, the saddle and the path's end.", "RPBE's values are less sure, since the program warned of the path's start, the saddle and the path's end (density in vacuum).", "In RPBE the atoms' moments differ much from r²SCAN+rVV10's in the surface before the step, the path's start, the saddle and the path's end."], "states": {"about": "All of these are r²SCAN+rVV10's, unless a key names another method. An atom's number is its place in the cell, and a bonded neighbour is any atom within about 1.3 times the sum of the covalent radii, which at a saddle can be a mere contact. Energies count from the surface before the step, with any arriving gas far away. An imaginary wavenumber is from DFT's curvature along a direction that the optimiser's model gave, so its size is a lower limit. Bader's charges are left out where their basins were doubtful, and on a slab with covalent bonds between like atoms, where their signs can mislead. Löwdin's are on another scale, and are too positive by the electrons that their orbitals miss, as their mean shows. Atoms' moments are Hirshfeld's. Where a molecule has no bound empty level, its LUMO is a state of its box. A d band's centre is taken from 10 eV below the Fermi level to 5 eV above. The dipole is the whole cell's, and is positive where its positive end is on top.", "in_order": [{"state": "the surface before the step", "is": "a minimum", "bonded_neighbours_Å": {"Ti57": "9 Ti at 2.77 to 2.93"}, "loewdin_charges_e": {"Ti57": 0.2, "mean of all atoms": 0.18}, "moments_muB": {"cell": 0.58, "Ti57": -1.5}, "work_function_eV": 4.06, "d_band_centres_from_the_fermi_level_eV": {"Ti57": 1.01}, "cell's_moment_by_method_muB": {"r²SCAN+rVV10": 0.6, "rev-vdW-DF2": 13.9, "RPBE": 1.9}, "dipole_e_Å": 0.01}, {"state": "the arriving gas", "is": "a molecule of TiC₈H₂₄N₄", "lengths_Å": {"Ti65–N76": 1.91}, "bonded_neighbours_Å": {"Ti65": "N76 1.91, N94 1.91, N85 1.91, N67 1.91", "N76": "C75 1.44, C77 1.45, Ti65 1.91"}, "bader_charges_e": {"Ti65": 2.07, "N76": -1.22}, "loewdin_charges_e": {"Ti65": 1.26, "N76": -0.43, "mean of all atoms": 0.04}, "homo_lumo_gap_eV": {"r²SCAN+rVV10": 3.47}}, {"state": "the path's start", "is": "a minimum", "energy_eV": -2.56, "lengths_Å": {"Ti65–N76": 2.42, "Ti65–Ti57": 2.78, "N76–Ti57": 2.31}, "bonded_neighbours_Å": {"Ti57": "N76 2.31, 10 Ti at 2.78 to 2.93", "Ti65": "N94 2.00, N85 2.11, N67 2.11, N76 2.42, Ti57 2.78, Ti61 2.94, Ti60 2.94", "N76": "C75 1.48, C77 1.48, Ti57 2.31, Ti65 2.42, Ti58 2.47, Ti53 2.47"}, "loewdin_charges_e": {"Ti57": 0.2, "Ti65": 0.98, "N76": -0.49, "mean of all atoms": 0.12}, "moments_muB": {"cell": 4.11, "Ti57": -0.07, "Ti65": -0.52, "N76": -0.02}, "work_function_eV": 2.86, "dipole_e_Å": 0.81, "other_bonds_since_the_reactants": "Ti53–C75, Ti53–N76, Ti53–H78, Ti58–N76, Ti58–C77, Ti58–H83, Ti60–Ti65, Ti60–N85 and 2 more formed"}, {"state": "the saddle", "is": "a saddle", "energy_eV": -2.51, "lengths_Å": {"Ti65–N76": 2.94, "Ti65–Ti57": 2.84, "N76–Ti57": 2.25}, "imaginary_wavenumber_per_cm": 53, "bonded_neighbours_Å": {"Ti57": "N76 2.25, 10 Ti at 2.79 to 2.92", "Ti65": "N94 1.97, N85 2.08, N67 2.08, C95 2.63, Ti57 2.84, Ti61 2.89, Ti60 2.89", "N76": "C77 1.47, C75 1.47, Ti57 2.25, Ti53 2.32, Ti58 2.32"}, "loewdin_charges_e": {"Ti57": 0.24, "Ti65": 0.95, "N76": -0.49, "mean of all atoms": 0.12}, "moments_muB": {"cell": 4.4, "Ti57": -0.19, "Ti65": -0.28, "N76": -0.03}, "work_function_eV": 2.73, "dipole_e_Å": 0.9, "other_bonds_since_the_reactants": "Ti53–C75, Ti53–N76, Ti53–H78, Ti58–N76, Ti58–C77, Ti58–H83, Ti60–Ti65, Ti60–N85 and 2 more formed"}, {"state": "the path's end", "is": "a minimum", "energy_eV": -2.58, "lengths_Å": {"Ti65–N76": 3.68, "Ti65–Ti57": 3.03, "N76–Ti57": 2.22}, "bonded_neighbours_Å": {"Ti57": "N76 2.22, 10 Ti at 2.87 to 3.03", "Ti65": "N94 1.95, N67 2.07, N85 2.07, C95 2.56, Ti60 2.90, Ti61 2.90, Ti57 3.03", "N76": "C77 1.47, C75 1.47, Ti57 2.22, Ti58 2.23, Ti53 2.23"}, "loewdin_charges_e": {"Ti57": 0.32, "Ti65": 0.87, "N76": -0.49, "mean of all atoms": 0.12}, "moments_muB": {"cell": 2.48, "Ti57": -0.78, "Ti65": -0.97, "N76": -0.05}, "work_function_eV": 2.75, "dipole_e_Å": 0.88, "other_bonds_since_the_reactants": "Ti53–C75, Ti53–N76, Ti53–H78, Ti58–N76, Ti58–C77, Ti58–H83, Ti60–Ti65, Ti60–N85 and 2 more formed"}]}, "structures": {"about": "Positions in Å of the reacting groups and the atoms that hold them, with the vacuum along +z. The slab is periodic in its plane, so two bonded atoms may be printed a cell apart. The minima and saddles are r²SCAN+rVV10's.", "the path's start": "Ti53 4.49 0.90 13.11; Ti57 7.37 0.82 12.89; Ti58 5.85 3.26 13.11; Ti60 8.69 -1.61 13.34; Ti61 10.13 0.89 13.34; Ti65 8.21 0.33 15.50; C66 9.99 2.60 16.00; N67 10.11 1.24 15.46; C68 11.30 0.65 16.09; H69 10.90 3.20 15.78; H70 9.15 3.14 15.55; H71 9.85 2.59 17.09; H72 11.47 -0.37 15.74; H73 11.22 0.64 17.19; H74 12.19 1.24 15.84; C75 5.13 0.73 15.45; N76 6.21 1.48 14.79; C77 6.32 2.80 15.45; H78 4.78 -0.15 14.82; H79 5.46 0.22 16.35; H80 4.26 1.36 15.69; H81 6.93 2.77 16.36; H82 5.33 3.22 15.69; H83 6.91 3.54 14.83; C84 9.49 -2.50 16.09; N85 8.37 -1.77 15.46; C86 7.14 -2.36 16.00; H87 10.45 -2.13 15.74; H88 9.43 -3.57 15.84; H89 9.45 -2.42 17.19; H90 6.25 -1.90 15.55; H91 7.09 -3.44 15.78; H92 7.07 -2.22 17.09; C93 6.65 1.22 18.29; N94 7.63 0.66 17.38; C95 8.67 0.06 18.19; H96 5.82 1.70 17.77; H97 6.22 0.45 18.95; H98 7.10 1.98 18.95; H99 9.46 -0.39 17.57; H100 9.17 0.80 18.84; H101 8.29 -0.74 18.84", "the saddle": "Ti53 4.49 0.94 13.08; Ti57 7.40 0.80 13.02; Ti58 5.82 3.25 13.08; Ti60 8.73 -1.65 13.32; Ti61 10.18 0.87 13.32; Ti65 8.50 0.17 15.56; C66 10.23 2.46 16.04; N67 10.35 1.12 15.46; C68 11.55 0.51 16.05; H69 11.12 3.07 15.80; H70 9.36 2.99 15.65; H71 10.15 2.42 17.14; H72 11.71 -0.50 15.67; H73 11.49 0.47 17.15; H74 12.43 1.11 15.80; C75 5.12 0.74 15.43; N76 6.07 1.57 14.66; C77 6.31 2.80 15.43; H78 4.66 -0.09 14.81; H79 5.62 0.16 16.21; H80 4.31 1.34 15.87; H81 7.07 2.66 16.21; H82 5.39 3.20 15.87; H83 6.80 3.61 14.81; C84 9.73 -2.64 16.06; N85 8.60 -1.91 15.47; C86 7.38 -2.49 16.05; H87 10.68 -2.28 15.67; H88 9.66 -3.71 15.80; H89 9.73 -2.58 17.15; H90 6.49 -1.99 15.65; H91 7.30 -3.56 15.80; H92 7.37 -2.39 17.14; C93 6.79 1.15 18.25; N94 7.78 0.58 17.35; C95 8.82 -0.02 18.17; H96 5.97 1.62 17.71; H97 6.36 0.38 18.90; H98 7.24 1.91 18.90; H99 9.61 -0.47 17.55; H100 9.32 0.72 18.81; H101 8.44 -0.82 18.81", "the path's end": "Ti53 4.46 0.94 13.05; Ti57 7.37 0.82 13.22; Ti58 5.81 3.27 13.05; Ti60 8.79 -1.68 13.25; Ti61 10.24 0.83 13.25; Ti65 8.92 -0.08 15.67; C66 10.48 2.38 16.01; N67 10.64 1.04 15.43; C68 11.89 0.48 15.94; H69 11.31 3.04 15.70; H70 9.55 2.84 15.69; H71 10.49 2.34 17.11; H72 12.04 -0.55 15.61; H73 11.92 0.51 17.05; H74 12.76 1.07 15.59; C75 5.09 0.77 15.46; N76 5.87 1.68 14.61; C77 6.27 2.82 15.46; H78 4.53 -0.01 14.87; H79 5.74 0.17 16.10; H80 4.35 1.31 16.07; H81 7.12 2.55 16.09; H82 5.43 3.18 16.07; H83 6.67 3.69 14.87; C84 9.92 -2.94 15.94; N85 8.81 -2.13 15.43; C86 7.57 -2.67 16.01; H87 10.88 -2.55 15.61; H88 9.84 -3.98 15.59; H89 9.91 -2.98 17.04; H90 6.70 -2.09 15.69; H91 7.41 -3.71 15.69; H92 7.61 -2.65 17.11; C93 7.18 0.93 18.29; N94 8.16 0.35 17.41; C95 9.22 -0.26 18.21; H96 6.37 1.40 17.74; H97 6.73 0.16 18.95; H98 7.62 1.69 18.95; H99 10.00 -0.71 17.57; H100 9.74 0.47 18.85; H101 8.84 -1.07 18.85"}, "notes_on_the_results": {"doubts": ["This slab's lowest state is magnetic in r²SCAN+rVV10, and more weakly so in RPBE, which wasn't checked against a measurement.", "At the path's start Ti65–N76 parted already. No saddle was located for that, and one may lie higher.", "The program warned of the lowest product in rev-vdW-DF2 (density in vacuum, unconfirmed state).", "An adsorbate that quenches this slab's large moments in r²SCAN+rVV10 pays for that, so it may bind too weakly there.", "The program warned of the electronic state or energy of the path's start (unconfirmed state)."]}, "run_times": ["search for the step's paths with the learned potential PET-MAD and D3(BJ) (101 atoms): 5,657 s on 16 vCPUs (AMD EPYC).", "first guesses at the step's saddles with the learned potential PET-MAD and D3(BJ) (101 atoms): 701 s on 16 vCPUs (Intel Xeon).", "searches for saddles and their ends with a learned potential, and not DFT, 3 runs (101 atoms): 13 to 642 s each on one shared H100.", "turning groups about their bonds, with no energies: 3 s on 4 vCPUs (Intel Xeon).", "relaxations with a learned potential, and not DFT, 2 runs (101 atoms): 39 to 59 s each on one shared H100.", "checks of the proposed structures with the learned potential PET-MAD and D3(BJ), 2 runs (101 atoms): 27 to 383 s each on 8 vCPUs (AMD EPYC, Intel Xeon).", "r²SCAN+rVV10 relaxation in our DFT code, with the learned potential PET-MAD choosing the steps, 9 runs (64 to 101 atoms): 275 to 2,719 s each on 32 vCPUs (AMD EPYC, Intel Xeon).", "r²SCAN+rVV10 single point in our DFT code, with a search for lower electronic states, 12 runs (64 to 101 atoms): 269 to 2,511 s each on 32 vCPUs (AMD EPYC, Intel Xeon).", "r²SCAN+rVV10 relaxation of a molecule in our DFT code, with the learned potential PET-MAD choosing the steps (37 atoms): 38 s on 16 vCPUs (AMD EPYC).", "r²SCAN+rVV10 single point of a molecule in our DFT code, with a search for lower electronic states (37 atoms): 40 s on 16 vCPUs (AMD EPYC).", "r²SCAN+rVV10 search for saddles and their ends in our DFT code, with the learned potential PET-MAD choosing the steps (101 atoms): 7,245 s on 32 vCPUs (AMD EPYC).", "search for the lowest product with the learned potential PET-MAD and D3(BJ) (101 atoms): 982 s on 16 vCPUs (AMD EPYC).", "rev-vdW-DF2 single point in our DFT code, with a search for lower electronic states, 2 runs (64 to 101 atoms): 509 to 643 s each on 32 vCPUs (AMD EPYC).", "RPBE single point in our DFT code, with a search for lower electronic states, 2 runs (64 to 101 atoms): 239 to 561 s each on 32 vCPUs (AMD EPYC).", "rev-vdW-DF2 single point of a molecule in our DFT code, with a search for lower electronic states (37 atoms): 34 s on 16 vCPUs (AMD EPYC).", "RPBE single point of a molecule in our DFT code, with a search for lower electronic states (37 atoms): 15 s on 16 vCPUs (AMD EPYC).", "rev-vdW-DF2 single points on 3 structures in our DFT code, with a search for lower electronic states (101 atoms): 2,682 s on 32 vCPUs (Intel Xeon).", "RPBE single points on 3 structures in our DFT code, with a search for lower electronic states (101 atoms): 1,627 s on 32 vCPUs (Intel Xeon).", "r²SCAN+rVV10 force constants by finite differences in our DFT code, 4 runs (64 to 101 atoms): 540 to 5,994 s each on 32 vCPUs (AMD EPYC, AMD EPYC 9755, Intel Xeon).", "r²SCAN+rVV10 force constants by finite differences in our DFT code (37 atoms): 607 s on 16 vCPUs (AMD EPYC)."]}